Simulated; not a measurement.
{"formula": "NaAlMo2O8", "space_group": "P-3m1", "property": "relaxed structure and formation energy", "method": {"name": "r²SCAN", "program": "dft", "known_error": "On oxides and halides in our tests, it missed measured formation enthalpies by 0.07 eV per atom and volumes by 1% on average. Its competing phases and elements may have used any of our builds. Put on one zero, their energies agreed within 0.13 meV per atom in nine of ten, but about one magnetic run in fifty ended in another state."}, "notes": ["A learned potential took the relaxation's first steps, and DFT finished it. No distortion of lower symmetry was looked for, except any that an order of spins or orbitals brings, so the crystal may be unstable against one.", "The hull is built from a list of measured and predicted phases of these elements, in the same method. Most of those were relaxed by a learned potential and then loosely by DFT, which in a few left the potential's cell as it was.", "In our tests the cohesive energies of 22 transition metals missed by 0.4 eV per atom on average, and a compound carries its elements' errors in proportion.", "A label such as O1 counts that element's sites, in the structure's order.", "The formation energy is relative to bcc Na, fcc Al, bcc Mo and O₂ molecules.", "In a wide-gap oxide of Ti, V, Nb, Ta, Mo or W, the gap in r²SCAN is typically 0 to 15% below the measured edge of absorption, by our tests."], "values": {"formation_energy_eV_per_atom": -2.397, "energy_above_hull_meV_per_atom": 8, "cohesive_energy_eV_per_atom": 5.62, "band_gap_eV": 4.27, "gap_is_direct": false, "least_direct_gap_eV": 4.35, "density_g_per_cm3": 3.68, "volume_Å3_per_atom": 13.9, "magnetic_order": "none", "dimensions_of_bonding": 3, "is_polar": false, "nearest_neighbours_Å": {"Mo–O": 1.72, "Al–O": 1.88, "Na–O": 2.51}, "neighbours": {"Na": "12 O (6 at 2.51 and 6 at 3.21 Å) and 2 Al at 3.13 Å [distorted NaO₁₂ icosahedron]", "Al": "6 O at 1.88 Å [AlO₆ octahedron]", "Mo": "4 O (1 at 1.72 and 3 at 1.78 Å) [MoO₄ tetrahedron]", "O1": "1 Mo at 1.72 Å and 3 Na at 3.21 Å", "O2": "1 Mo at 1.78 Å, 1 Al at 1.88 Å (Mo–O–Al 161°) and 1 Na at 2.51 Å"}, "shortest_distances_of_other_pairs_Å": {"Na–Mo": 3.52, "Al–Mo": 3.61}, "lowest_mixture_of_other_formulas": [{"formula": "Al2Mo3O12", "space_group": "Pbcn", "share_of_atoms": 0.472, "formation_energy_eV_per_atom": -2.462, "structure_is_from": "the Materials Project"}, {"formula": "Na2Mo2O7", "space_group": "Cmce", "share_of_atoms": 0.458, "formation_energy_eV_per_atom": -2.205, "structure_is_from": "the Materials Project"}, {"formula": "Al2O3", "space_group": "R-3c", "share_of_atoms": 0.069, "formation_energy_eV_per_atom": -3.308, "structure_is_from": "the Materials Project"}], "energy_above_that_mixture_meV_per_atom": 6}, "measured": ["Measured on NaAl(MoO4)2 (monoclinic, C2/c): density 3.638 g/cm³ (theoretical density from crystal structure).", "Measured on NaAl(MoO4)2 (monoclinic, C2/c): optical gap 4.5 eV (ceramic, diffuse reflectance).", "Measured on NaAlMo2O8 (C2/c): volume 14.07 Å³/atom (diffraction)."], "structure": {"cell": {"a": 5.547, "c": 6.258}, "sites": [["Na", "1a", 0, 0, 0], ["Al", "1b", 0, 0, 0.5], ["Mo", "2d", "1/3", "2/3", 0.2324], ["O", "2d", "1/3", "2/3", 0.958], ["O", "6i", 0.1571, 0.8429, 0.3197]], "relaxed_in": "r²SCAN", "before_relaxation": {"source": "a calculated one from the Alexandria database", "space_group": "P-3m1", "cell": {"a": 5.632, "c": 6.437}, "sites": [["Na", "1a", 0, 0, 0], ["Al", "1b", 0, 0, 0.5], ["Mo", "2d", "1/3", "2/3", 0.2381], ["O", "2d", "1/3", "2/3", 0.9673], ["O", "6i", 0.1562, 0.8438, 0.3228]]}}, "notes_on_the_results": {"notes": ["Through its 12 O, Na shares faces with 2 Al, and edges with 6 Na and 6 Mo. Through its 6 O, Al shares faces with 2 Na, and corners with 6 Mo. Through its 4 O, Mo shares edges with 3 Na, and corners with 3 Al.", "The crystal lies 8 meV per atom above another structure of this formula, a measured one (COD 2201756) in space group C2/c. That structure has a formation energy of −2.405 eV per atom and 14.0 Å³ per atom, and is listed with 24 atoms in its primitive cell. On its own mesh of k-points, that structure's gap is 4.2 eV in r²SCAN.", "No moments survive from a start with parallel spins.", "The band gap is indirect, from Γ to a point near k = (0, 0.3, 0.3). The least direct gap lies at a point near k = (0, 0.04, 0.31). Here k is in the reciprocal axes of the conventional cell."]}, "run_times": {"relaxation_and_ground_state": ["The learned potential PET-MAD, first guess at the structure, which DFT may not use (12 atoms): 16 s on 4 vCPUs (Intel Xeon).", "r²SCAN single point, 2 runs (12 atoms): 12 s (288 k-points) and 13 s (4×4×4 k-mesh, spin-polarised) on 4 vCPUs (Intel Xeon).", "r²SCAN relaxation (12 atoms, 4×4×4 k-mesh, 5 steps): 13 s on 4 vCPUs (Intel Xeon).", "r²SCAN single point with band energies, 3 runs (12 atoms, 4×4×4 k-mesh): from 8 s (bands at 24 k-points) to 16 s (bands at 79 k-points) on 4 vCPUs (Intel Xeon), summing to 34 s.", "Together these used 5.9 vCPU-minutes."]}}